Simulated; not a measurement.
{"formula": "Li2CuCdCl6", "space_group": "C2/c", "property": "electric field gradients and quadrupole couplings", "method": {"name": "r²SCAN+U (U = 3 eV on Cu)", "program": "dft", "known_error": "In our tests on 74 crystals, none a known magnet or with a U, 83 quadrupole couplings lay typically 10% from the measured ones, but small ones can be far off, and in four salts with nearly degenerate d orbitals Fe's Mössbauer splittings were mostly 1.6 to 3 times too large."}, "notes": ["The gradients are for atoms at rest. Vzz is the tensor's principal value of largest size. A coupling is the size of eQVzz/h, for the isotope's tabulated quadrupole moment Q (Stone, IAEA, INDC(NDS)-0833, 2021). A site's number counts its element's sites in the structure's order.", "The gradients are those of the magnetic state, whose order, uneven filling of the orbitals or slight distortion can give a site a gradient or an asymmetry that the structure's symmetry forbids. Where it makes a site's atoms differ, the largest is given. An NQR line leaves out the hyperfine field of that order, which would split it.", "The remaining notes are on the crystal's structure and ground state.", "In our tests on five chlorides and bromides, the gap in r²SCAN with a U was up to 1.5 eV too narrow.", "r²SCAN+U can choose the wrong magnetic order, or give one to a crystal that really has none."], "caution": "Some of these results are doubtful; see the notes after them.", "structure": {"cell": {"a": 12.356, "b": 11.366, "c": 6.443, "beta": 101.89}, "sites": [["Li", "8f", 0.1788, 0.0815, 0.2993], ["Cu", "4e", 0, 0.7882, 0.25], ["Cd", "4e", 0, 0.4071, 0.25], ["Cl", "8f", 0.1072, 0.244, 0.0766], ["Cl", "8f", 0.1204, 0.4191, 0.6295], ["Cl", "8f", 0.1347, 0.0993, 0.6326]], "relaxed_in": "r²SCAN+U (U = 3 eV on Cu)", "starting_structure": "a calculated one from the Alexandria database"}, "values": {"sites": {"Li": {"Vzz_1e21_V_per_m2": -0.044, "asymmetry": 0.36, "isotope": "7Li", "quadrupole_coupling_size_MHz": 0.043, "highest_NQR_line_MHz": 0.022}, "Cu": {"Vzz_1e21_V_per_m2": 18.8, "asymmetry": 0.48, "Vzz_axis": "towards a neighbouring Cl", "isotope": "63Cu", "quadrupole_coupling_size_MHz": 99.9, "highest_NQR_line_MHz": 51.9}, "Cd": {"Vzz_1e21_V_per_m2": -3.98, "asymmetry": 0.52}, "Cl1": {"Vzz_1e21_V_per_m2": 11.7, "asymmetry": 0.93, "isotope": "35Cl", "quadrupole_coupling_size_MHz": 23.1, "highest_NQR_line_MHz": 13.1}, "Cl2": {"Vzz_1e21_V_per_m2": -5.29, "asymmetry": 0.39, "isotope": "35Cl", "quadrupole_coupling_size_MHz": 10.5, "highest_NQR_line_MHz": 5.36}, "Cl3": {"Vzz_1e21_V_per_m2": 10.5, "asymmetry": 0.56, "isotope": "35Cl", "quadrupole_coupling_size_MHz": 20.8, "highest_NQR_line_MHz": 10.9}}}, "ground_state": {"method": "r²SCAN+U", "program": "dft", "energy_above_hull_meV_per_atom": 49, "magnetic_order": "ferromagnetic", "kind_of_order_is_decided_in_this_method": false}, "notes_on_the_results": {"notes": ["By Löwdin's projections, Cu's d orbitals hold 9.37 electrons, and dxy + dx²−y² − (dxz + dyz)/2 − dz² is +0.56, with z along the axis of Vzz. These counts move charge from anions to cations, so they compare only between sites with like neighbours, and to about 0.03 electron. A positive imbalance makes Vzz more positive, but uneven p orbitals, which aren't counted, often outweigh it.", "Where the asymmetry is near 1, Vzz's sign and axis say little.", "The remaining notes are on the crystal's structure and ground state.", "The magnetic order is undecided, since the lowest states are too close to rank with confidence.", "The gap depends on the order: in r²SCAN+U and on the same k-points, another state, with opposed spins and no net moment, has a gap that is 0.07 eV wider.", "The electrons with a U may settle in several states, and this is the lowest that a search found in this cell."]}, "run_times": {"this_property": ["r²SCAN+U single point with electric field gradients (20 atoms, 108 k-points, spin-polarised): 62 s on 16 vCPUs (Intel Xeon).", "r²SCAN+U single point (20 atoms, 108 k-points, spin-polarised): 70 s on 16 vCPUs (Intel Xeon).", "Together these used 35 vCPU-minutes."]}}